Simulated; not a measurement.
{"formula": "Zr7In", "space_group": "Fm-3m", "property": "electric field gradients and quadrupole couplings", "method": {"name": "r²SCAN", "program": "dft", "known_error": "In our tests on 74 crystals, 83 quadrupole couplings of various elements lay typically 10% from the measured ones, and within 25% four times in five, though small ones can be far off."}, "notes": ["The gradients are for atoms at rest. Vzz is the tensor's principal value of largest size. A coupling is the size of eQVzz/h, for the isotope's tabulated quadrupole moment Q (Stone, IAEA, INDC(NDS)-0833, 2021). A site's number counts its element's sites in the structure's order.", "Spin–orbit coupling is left out, which can move the gradients at and beside In. In our tests it moved some heavy elements' by next to nothing, and Bi's in Bi₂Se₃ by over half."], "structure": {"cell": {"a": 9.025}, "sites": [["Zr", "4a", 0, 0, 0], ["Zr", "24d", 0, 0.25, 0.25], ["In", "4b", 0.5, 0.5, 0.5]], "relaxed_in": "r²SCAN", "starting_structure": "a calculated one from the Alexandria database"}, "values": {"sites": {"Zr1": {"Vzz_1e21_V_per_m2": 0.0}, "Zr2": {"Vzz_1e21_V_per_m2": 1.44, "asymmetry": 0.03, "Vzz_axis": "along ⟨100⟩", "isotope": "91Zr", "quadrupole_coupling_size_MHz": 6.12, "highest_NQR_line_MHz": 1.83}, "In": {"Vzz_1e21_V_per_m2": 0.0}}}, "ground_state": {"method": "r²SCAN", "program": "dft", "energy_above_hull_meV_per_atom": 82, "magnetic_order": "none"}, "run_times": {"this_property": ["r²SCAN single point with electric field gradients, 2 runs (8 atoms): 9 s (1,024 k-points) and 15 s (13×13×13 k-mesh) on 4 vCPUs (AMD EPYC)."]}}